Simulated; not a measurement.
{"material": "amorphous Zr₀.₉Nb₀.₁O₁.₄₉N₀.₃₇ on SiGe", "family": "amorphous insulators on silicon, germanium and other cubic channels", "design": {"channel": "SiGe", "host": "Zr", "guest": "Nb", "share": 0.1, "nitrogen": 0.2}, "what": "one periodic stack of amorphous Zr₀.₉Nb₀.₁O₁.₄₉N₀.₃₇ and SiGe(001), with two interfaces", "formula": "Nb4Zr37Ge44N18O73Si44", "method": "A stack is periodic, with two abrupt interfaces on SiGe(001), and has no native oxide, interlayer, hydrogen or fixed charge. The insulator has just enough extra anions to take the electrons of the faces' cut bonds. The channel is an unstrained, ordered cell of eight atoms, and not a random alloy. The insulator was melted and quenched between the faces by the learned potential PET-MAD, with every mass set to 25 u, under restraints that keep the channel whole, its back bonds free of anions, the anions apart and the film unpolarised. Then r²SCAN relaxed it for up to about eight steps at one k-point, with the channel's inner planes held, and lined up the two sides by the potentials at their atoms. The insulator's edges are medians over 6 cells of the glass alone, which PET-MAD quenched and r²SCAN relaxed. They are from PBE0 with 1/ε∞ of exact exchange, in one snapshot of PET-MAD's zero-point and 300 K vibrations. The channel's edges are HSE06's at r²SCAN's lattice, with the valence edge raised as spin–orbit coupling raises r²SCAN's. The code is our DFT code, but for the channel's lattice and spin–orbit shift and the glass's ε∞, which are VASP's.", "check_against_measurements": {"summary": "This method failed its check, against internal photoemission from one group on 12 channels and photoemission from seven groups on silicon. Between channels, a change in the insulator's conduction edge over the channel's valence edge was 0.68 eV off (root mean square), where 0.5 was allowed and predicting no change gives 0.70. A change of insulator was 0.69 eV off for electrons, against 0.64, and 0.87 for holes, against 0.92. Without silica, both were about twice as far off as predicting no change. Against internal photoemission, the conduction edges of insulators other than silica lay 0.5 eV too low on silicon, on average, and 0.5 eV too high on germanium. Barriers for holes were 0.7 eV too high on average, and Al₂O₃'s and HfO₂'s on silicon 0.9 to 2.3 eV too high. Nine of the alloy channels weren't compared, SiGe among them. The channel's gap, which the barrier for electrons subtracts, is unchecked, as are the density, the permittivity and the bonds.", "properties": {}}, "caveats": ["The potential feels no long-range field, and it sets where the ions near the interface end up, and so the interface's dipole. Melting eight pairs again in r²SCAN moved their mean barriers by up to 0.7 eV, and the standard errors leave that out.", "A stack has a gap if r²SCAN gives it over 0.3 eV at its one k-point. The others are averaged in, and the mean is unsound if they are the majority.", "By our own rule, a cell is partly crystallised if its cations' strongest Bragg peak is over half a perfect crystal's. Glassy ones have 0.15 to 0.4 of it, and some lie between.", "The hybrid's gaps of these glasses can miss those of real films by about 2 eV either way. Silica's is 9.9 eV against a measured 8.9 (Afanas'ev and Stesmans, 2000)."], "this_stack": {"electron_barrier_ev": 0.628, "hole_barrier_ev": 2.439, "r2scan_gap_at_one_k_point_ev": 1.042}, "mean_of_all_stacks": {"electron_barrier_ev": 0.76, "hole_barrier_ev": 2.308, "percent_with_a_gap": 100.0}, "partly_crystallised": false, "strongest_bragg_peak_of_the_cations": 0.247, "mean_atom_of_the_channel_faces": {"bonds_to_insulator_anions": 2.0, "bonds_to_insulator_cations": 0.0, "bonds_along_the_face": 0.0, "share_with_under_four_bonds": 0.0}, "largest_force_left_ev_angstrom": 0.09, "quench_ps": 13.8, "structure_from_learned_potential": {"lattice_angstrom": [[11.106, 0.0, 0.0], [0.0, 11.106, 0.0], [0.0, 0.0, 30.297]], "sites_fractional": [["Si", 0.0351, 0.0282, 0.4532], ["Ge", 0.2421, 0.2378, 0.4427], ["Si", 0.0358, 0.5157, 0.4708], ["Ge", 0.2319, 0.7195, 0.4464], ["Si", 0.5436, 0.0155, 0.461], ["Ge", 0.7299, 0.2468, 0.4576], ["Si", 0.4457, 0.4308, 0.4689], ["Ge", 0.7438, 0.7529, 0.4651], ["Si", 0.1113, 0.3828, 0.4115], ["Ge", 0.3916, 0.1082, 0.4117], ["Si", 0.1205, 0.8751, 0.4086], ["Ge", 0.3857, 0.5979, 0.4137], ["Si", 0.6029, 0.3718, 0.4142], ["Ge", 0.8802, 0.1312, 0.4139], ["Si", 0.6304, 0.8749, 0.4119], ["Ge", 0.8861, 0.6211, 0.4221], ["Si", 0.9992, 0.2527, 0.3662], ["Ge", 0.2504, 0.9976, 0.3655], ["Si", 0.9963, 0.7445, 0.368], ["Ge", 0.2454, 0.4964, 0.3655], ["Si", 0.4997, 0.2458, 0.3657], ["Ge", 0.7519, 0.003, 0.3671], ["Si", 0.503, 0.7445, 0.369], ["Ge", 0.7447, 0.5028, 0.372], ["Si", 0.1223, 0.125, 0.3208], ["Ge", 0.3778, 0.375, 0.3208], ["Si", 0.1223, 0.625, 0.3208], ["Ge", 0.3778, 0.875, 0.3208], ["Si", 0.6223, 0.125, 0.3208], ["Ge", 0.8778, 0.375, 0.3208], ["Si", 0.6223, 0.625, 0.3208], ["Ge", 0.8778, 0.875, 0.3208], ["Si", 0.0027, 0.0, 0.2749], ["Ge", 0.2472, 0.25, 0.2749], ["Si", 0.0027, 0.5, 0.2749], ["Ge", 0.2472, 0.75, 0.2749], ["Si", 0.5027, 0.0, 0.2749], ["Ge", 0.7472, 0.25, 0.2749], ["Si", 0.5027, 0.5, 0.2749], ["Ge", 0.7472, 0.75, 0.2749], ["Si", 0.1223, 0.375, 0.2291], ["Ge", 0.3778, 0.125, 0.2291], ["Si", 0.1223, 0.875, 0.2291], ["Ge", 0.3778, 0.625, 0.2291], ["Si", 0.6223, 0.375, 0.2291], ["Ge", 0.8778, 0.125, 0.2291], ["Si", 0.6223, 0.875, 0.2291], ["Ge", 0.8778, 0.625, 0.2291], ["Si", 0.0027, 0.25, 0.1833], ["Ge", 0.2472, 0.0, 0.1833], ["Si", 0.0027, 0.75, 0.1833], ["Ge", 0.2472, 0.5, 0.1833], ["Si", 0.5027, 0.25, 0.1833], ["Ge", 0.7472, 0.0, 0.1833], ["Si", 0.5027, 0.75, 0.1833], ["Ge", 0.7472, 0.5, 0.1833], ["Si", 0.1223, 0.125, 0.1375], ["Ge", 0.3778, 0.375, 0.1375], ["Si", 0.1223, 0.625, 0.1375], ["Ge", 0.3778, 0.875, 0.1375], ["Si", 0.6223, 0.125, 0.1375], ["Ge", 0.8778, 0.375, 0.1375], ["Si", 0.6223, 0.625, 0.1375], ["Ge", 0.8778, 0.875, 0.1375], ["Si", 0.004, 0.0042, 0.0929], ["Ge", 0.2485, 0.2468, 0.0905], ["Si", 0.0082, 0.5006, 0.0921], ["Ge", 0.2477, 0.7478, 0.089], ["Si", 0.5021, 0.0034, 0.0898], ["Ge", 0.7485, 0.2472, 0.0899], ["Si", 0.5033, 0.506, 0.0897], ["Ge", 0.7466, 0.747, 0.09], ["Si", 0.125, 0.374, 0.046], ["Ge", 0.3819, 0.1322, 0.0411], ["Si", 0.1177, 0.8809, 0.0463], ["Ge", 0.3906, 0.6373, 0.04], ["Si", 0.6278, 0.382, 0.0448], ["Ge", 0.8952, 0.1332, 0.045], ["Si", 0.6217, 0.8774, 0.0444], ["Ge", 0.8898, 0.6266, 0.0461], ["Si", 0.0004, 0.2703, 0.9949], ["Ge", 0.2643, 0.9814, 0.9973], ["Si", 0.9717, 0.7844, 0.0004], ["Ge", 0.2641, 0.4894, 0.0011], ["Si", 0.4863, 0.2857, 0.9983], ["Ge", 0.7647, 0.9995, 0.0033], ["Si", 0.4943, 0.7837, 0.99], ["Ge", 0.7949, 0.4701, 0.0021], ["O", 0.9071, 0.6571, 0.7884], ["O", 0.1152, 0.188, 0.6402], ["O", 0.4682, 0.3736, 0.8248], ["Zr", 0.5589, 0.5709, 0.7198], ["O", 0.0054, 0.9603, 0.6062], ["Zr", 0.6714, 0.3836, 0.8358], ["O", 0.6004, 0.6816, 0.66], ["O", 0.8247, 0.3405, 0.8038], ["O", 0.8079, 0.278, 0.6261], ["O", 0.5779, 0.9655, 0.8858], ["Zr", 0.7281, 0.8879, 0.5747], ["O", 0.7736, 0.8433, 0.5139], ["N", 0.9677, 0.6228, 0.669], ["O", 0.3566, 0.3069, 0.6048], ["O", 0.6758, 0.8759, 0.7872], ["O", 0.332, 0.3398, 0.4777], ["O", 0.3879, 0.8838, 0.9806], ["Zr", 0.4181, 0.3592, 0.9034], ["N", 0.4458, 0.5128, 0.6346], ["Zr", 0.2051, 0.6956, 0.5455], ["Zr", 0.7016, 0.2827, 0.682], ["O", 0.6085, 0.5332, 0.7865], ["Zr", 0.6235, 0.1414, 0.9011], ["Zr", 0.9892, 0.7959, 0.6413], ["O", 0.3908, 0.8776, 0.6591], ["O", 0.577, 0.4536, 0.8935], ["O", 0.8516, 0.3904, 0.7139], ["O", 0.2186, 0.4845, 0.5784], ["Nb", 0.2221, 0.9641, 0.7972], ["Zr", 0.4211, 0.5559, 0.8183], ["O", 0.2229, 0.1488, 0.5531], ["O", 0.7799, 0.0277, 0.8549], ["O", 0.3294, 0.1494, 0.6793], ["O", 0.1926, 0.8693, 0.552], ["N", 0.0132, 0.1798, 0.8616], ["Zr", 0.0883, 0.6917, 0.8], ["O", 0.1519, 0.9783, 0.8606], ["N", 0.7215, 0.0525, 0.9492], ["O", 0.7369, 0.1806, 0.7357], ["O", 0.0889, 0.689, 0.5988], ["O", 0.7381, 0.7563, 0.8721], ["Zr", 0.8902, 0.3616, 0.565], ["N", 0.0632, 0.2181, 0.9478], ["N", 0.8869, 0.3578, 0.975], ["O", 0.195, 0.53, 0.9516], ["N", 0.553, 0.7425, 0.9403], ["O", 0.9926, 0.9735, 0.4996], ["Zr", 0.9231, 0.1276, 0.6245], ["Zr", 0.1633, 0.2832, 0.5883], ["O", 0.0593, 0.7508, 0.9599], ["O", 0.3281, 0.7676, 0.4909], ["Zr", 0.1698, 0.5156, 0.8876], ["O", 0.9904, 0.4469, 0.5145], ["O", 0.3531, 0.9454, 0.7401], ["Zr", 0.9073, 0.2555, 0.7573], ["N", 0.3828, 0.6588, 0.5658], ["O", 0.5605, 0.8157, 0.5821], ["O", 0.5516, 0.1796, 0.666], ["Zr", 0.9045, 0.5635, 0.7263], ["O", 0.2723, 0.6645, 0.6608], ["O", 0.0825, 0.3139, 0.7512], ["Zr", 0.4623, 0.0291, 0.6918], ["Zr", 0.1675, 0.1569, 0.8961], ["N", 0.0494, 0.8826, 0.7939], ["Zr", 0.131, 0.8384, 0.9087], ["N", 0.1564, 0.054, 0.7482], ["O", 0.097, 0.6867, 0.8657], ["O", 0.2403, 0.3299, 0.889], ["O", 0.2234, 0.3995, 0.6812], ["O", 0.3337, 0.2842, 0.7488], ["O", 0.092, 0.5738, 0.7426], ["Zr", 0.724, 0.6803, 0.8079], ["O", 0.2951, 0.7813, 0.9002], ["O", 0.5101, 0.9358, 0.5036], ["O", 0.6215, 0.9183, 0.6948], ["Zr", 0.164, 0.1972, 0.705], ["Zr", 0.9264, 0.3056, 0.9054], ["Nb", 0.7225, 0.7899, 0.6847], ["Zr", 0.459, 0.8266, 0.8847], ["O", 0.8898, 0.068, 0.7797], ["N", 0.5742, 0.401, 0.6968], ["O", 0.771, 0.0388, 0.6015], ["O", 0.6322, 0.1241, 0.4763], ["O", 0.2209, 0.5297, 0.8137], ["N", 0.1354, 0.6271, 0.4839], ["Zr", 0.9654, 0.015, 0.8419], ["Zr", 0.4144, 0.3263, 0.671], ["O", 0.2452, 0.7731, 0.776], ["O", 0.617, 0.1907, 0.8247], ["O", 0.7458, 0.2811, 0.8881], ["N", 0.631, 0.6506, 0.4918], ["O", 0.8018, 0.785, 0.6226], ["O", 0.7535, 0.5428, 0.8512], ["Zr", 0.7005, 0.062, 0.7893], ["O", 0.8556, 0.8634, 0.9798], ["O", 0.0226, 0.4162, 0.609], ["O", 0.7523, 0.5027, 0.5722], ["O", 0.4598, 0.7345, 0.731], ["Zr", 0.2237, 0.4416, 0.7526], ["N", 0.5149, 0.7167, 0.8312], ["Zr", 0.769, 0.9068, 0.9085], ["O", 0.9485, 0.9027, 0.8951], ["Zr", 0.2791, 0.7928, 0.708], ["O", 0.8764, 0.875, 0.6942], ["O", 0.539, 0.2472, 0.9502], ["O", 0.9689, 0.1347, 0.6989], ["Zr", 0.9999, 0.9655, 0.7343], ["O", 0.0079, 0.4449, 0.8813], ["O", 0.3862, 0.5254, 0.7502], ["Zr", 0.1188, 0.5423, 0.642], ["Zr", 0.4422, 0.7119, 0.6278], ["O", 0.3863, 0.9257, 0.8272], ["O", 0.4424, 0.1916, 0.878], ["O", 0.2708, 0.1299, 0.8199], ["Zr", 0.4919, 0.8556, 0.7799], ["O", 0.1093, 0.8538, 0.6904], ["N", 0.7591, 0.3475, 0.5048], ["O", 0.3609, 0.5299, 0.8812], ["O", 0.5241, 0.066, 0.7618], ["Nb", 0.3928, 0.4689, 0.5797], ["Zr", 0.6607, 0.6112, 0.9085], ["Zr", 0.4911, 0.7594, 0.5209], ["O", 0.1407, 0.1258, 0.4682], ["N", 0.498, 0.4485, 0.5234], ["Nb", 0.6696, 0.4898, 0.5207], ["O", 0.7573, 0.5622, 0.9564], ["Zr", 0.1, 0.0214, 0.5501], ["Zr", 0.4259, 0.1988, 0.8044], ["N", 0.7336, 0.667, 0.7298], ["O", 0.2023, 0.9993, 0.9426], ["O", 0.3812, 0.3805, 0.9764], ["N", 0.9858, 0.2002, 0.5666]]}, "structure_after_r2scan": {"lattice_angstrom": [[11.106, 0.0, 0.0], [0.0, 11.106, 0.0], [0.0, 0.0, 30.297]], "sites_fractional": [["Si", 0.0293, 0.0289, 0.4526], ["Ge", 0.2391, 0.2362, 0.4443], ["Si", 0.0316, 0.5153, 0.4701], ["Ge", 0.2279, 0.7211, 0.4462], ["Si", 0.544, 0.0145, 0.461], ["Ge", 0.7276, 0.2456, 0.4576], ["Si", 0.4413, 0.4339, 0.4669], ["Ge", 0.7434, 0.7536, 0.4654], ["Si", 0.1105, 0.3801, 0.4123], ["Ge", 0.3895, 0.1085, 0.4135], ["Si", 0.1188, 0.8763, 0.409], ["Ge", 0.381, 0.6011, 0.4134], ["Si", 0.6012, 0.3692, 0.4143], ["Ge", 0.8776, 0.1336, 0.4134], ["Si", 0.631, 0.8746, 0.4123], ["Ge", 0.8835, 0.6209, 0.4225], ["Si", 0.9987, 0.2529, 0.3657], ["Ge", 0.25, 0.9973, 0.3657], ["Si", 0.9957, 0.7449, 0.3678], ["Ge", 0.2436, 0.4939, 0.3653], ["Si", 0.497, 0.2438, 0.3655], ["Ge", 0.7513, 0.0025, 0.3667], ["Si", 0.5028, 0.7453, 0.3686], ["Ge", 0.743, 0.5017, 0.3718], ["Si", 0.1223, 0.125, 0.3208], ["Ge", 0.3778, 0.375, 0.3208], ["Si", 0.1223, 0.625, 0.3208], ["Ge", 0.3778, 0.875, 0.3208], ["Si", 0.6223, 0.125, 0.3208], ["Ge", 0.8778, 0.375, 0.3208], ["Si", 0.6223, 0.625, 0.3208], ["Ge", 0.8778, 0.875, 0.3208], ["Si", 0.0027, 0.0, 0.2749], ["Ge", 0.2472, 0.25, 0.2749], ["Si", 0.0027, 0.5, 0.2749], ["Ge", 0.2472, 0.75, 0.2749], ["Si", 0.5027, 0.0, 0.2749], ["Ge", 0.7472, 0.25, 0.2749], ["Si", 0.5027, 0.5, 0.2749], ["Ge", 0.7472, 0.75, 0.2749], ["Si", 0.1223, 0.375, 0.2291], ["Ge", 0.3778, 0.125, 0.2291], ["Si", 0.1223, 0.875, 0.2291], ["Ge", 0.3778, 0.625, 0.2291], ["Si", 0.6223, 0.375, 0.2291], ["Ge", 0.8778, 0.125, 0.2291], ["Si", 0.6223, 0.875, 0.2291], ["Ge", 0.8778, 0.625, 0.2291], ["Si", 0.0027, 0.25, 0.1833], ["Ge", 0.2472, 0.0, 0.1833], ["Si", 0.0027, 0.75, 0.1833], ["Ge", 0.2472, 0.5, 0.1833], ["Si", 0.5027, 0.25, 0.1833], ["Ge", 0.7472, 0.0, 0.1833], ["Si", 0.5027, 0.75, 0.1833], ["Ge", 0.7472, 0.5, 0.1833], ["Si", 0.1223, 0.125, 0.1375], ["Ge", 0.3778, 0.375, 0.1375], ["Si", 0.1223, 0.625, 0.1375], ["Ge", 0.3778, 0.875, 0.1375], ["Si", 0.6223, 0.125, 0.1375], ["Ge", 0.8778, 0.375, 0.1375], ["Si", 0.6223, 0.625, 0.1375], ["Ge", 0.8778, 0.875, 0.1375], ["Si", 0.0033, 0.0041, 0.0934], ["Ge", 0.2483, 0.2469, 0.0914], ["Si", 0.0074, 0.5011, 0.0927], ["Ge", 0.2475, 0.7473, 0.0896], ["Si", 0.5012, 0.0023, 0.0903], ["Ge", 0.7481, 0.2473, 0.0905], ["Si", 0.5029, 0.5055, 0.0901], ["Ge", 0.7463, 0.7472, 0.0909], ["Si", 0.1232, 0.3724, 0.047], ["Ge", 0.3785, 0.1299, 0.0418], ["Si", 0.1156, 0.879, 0.0473], ["Ge", 0.3884, 0.6355, 0.0401], ["Si", 0.6262, 0.3807, 0.0452], ["Ge", 0.8937, 0.1321, 0.0453], ["Si", 0.6206, 0.8752, 0.0452], ["Ge", 0.8866, 0.6253, 0.0468], ["Si", 0.9989, 0.2696, 0.9962], ["Ge", 0.2613, 0.9789, 0.9989], ["Si", 0.9701, 0.7825, 0.002], ["Ge", 0.2611, 0.4873, 0.0028], ["Si", 0.4835, 0.2829, 0.0003], ["Ge", 0.7627, 0.9968, 0.0052], ["Si", 0.4916, 0.7825, 0.9916], ["Ge", 0.7925, 0.4683, 0.0032], ["O", 0.9003, 0.6564, 0.79], ["O", 0.1136, 0.1934, 0.6406], ["O", 0.4688, 0.3722, 0.8275], ["Zr", 0.5536, 0.5698, 0.7214], ["O", 0.002, 0.9622, 0.6064], ["Zr", 0.6686, 0.3809, 0.8382], ["O", 0.5927, 0.6824, 0.6617], ["O", 0.8192, 0.3369, 0.8045], ["O", 0.8042, 0.2785, 0.626], ["O", 0.5713, 0.9632, 0.889], ["Zr", 0.7226, 0.8887, 0.5746], ["O", 0.7743, 0.8391, 0.5156], ["N", 0.9681, 0.6244, 0.6704], ["O", 0.3509, 0.3096, 0.6012], ["O", 0.6688, 0.8769, 0.7898], ["O", 0.3269, 0.3447, 0.4776], ["O", 0.3856, 0.8826, 0.9828], ["Zr", 0.4153, 0.3569, 0.9059], ["N", 0.446, 0.5123, 0.63], ["Zr", 0.1965, 0.6971, 0.5442], ["Zr", 0.6946, 0.2845, 0.6812], ["O", 0.6071, 0.5312, 0.7871], ["Zr", 0.6204, 0.1373, 0.9026], ["Zr", 0.9834, 0.7985, 0.6416], ["O", 0.3881, 0.8794, 0.66], ["O", 0.5757, 0.4496, 0.8973], ["O", 0.8412, 0.3928, 0.7142], ["O", 0.2109, 0.4868, 0.5771], ["Nb", 0.2151, 0.9635, 0.7984], ["Zr", 0.417, 0.5517, 0.8197], ["O", 0.2177, 0.147, 0.5538], ["O", 0.7723, 0.0255, 0.8571], ["O", 0.3281, 0.1586, 0.6837], ["O", 0.1785, 0.8699, 0.5495], ["N", 0.0082, 0.1763, 0.864], ["Zr", 0.082, 0.6911, 0.8013], ["O", 0.1431, 0.9738, 0.8618], ["N", 0.7199, 0.0503, 0.951], ["O", 0.7298, 0.1816, 0.7348], ["O", 0.0861, 0.6916, 0.6], ["O", 0.7309, 0.7548, 0.8736], ["Zr", 0.8848, 0.3628, 0.5646], ["N", 0.0622, 0.2187, 0.9492], ["N", 0.8848, 0.3565, 0.9765], ["O", 0.1925, 0.5266, 0.9528], ["N", 0.5509, 0.7419, 0.9417], ["O", 0.9805, 0.9759, 0.4986], ["Zr", 0.9191, 0.1285, 0.6249], ["Zr", 0.1579, 0.284, 0.5869], ["O", 0.0552, 0.7475, 0.961], ["O", 0.3234, 0.7689, 0.4915], ["Zr", 0.1674, 0.5129, 0.8887], ["O", 0.9873, 0.4493, 0.5151], ["O", 0.3481, 0.9454, 0.7408], ["Zr", 0.8989, 0.256, 0.7566], ["N", 0.3747, 0.6612, 0.5653], ["O", 0.5568, 0.8118, 0.5818], ["O", 0.5468, 0.1809, 0.6639], ["Zr", 0.8999, 0.564, 0.727], ["O", 0.2714, 0.6645, 0.6617], ["O", 0.0711, 0.3183, 0.7488], ["Zr", 0.4588, 0.0324, 0.6929], ["Zr", 0.1645, 0.1527, 0.8974], ["N", 0.042, 0.8822, 0.7945], ["Zr", 0.1267, 0.8356, 0.91], ["N", 0.1509, 0.057, 0.7507], ["O", 0.0962, 0.6854, 0.867], ["O", 0.2388, 0.3271, 0.8905], ["O", 0.2278, 0.3999, 0.6828], ["O", 0.3135, 0.2818, 0.7589], ["O", 0.0844, 0.5729, 0.7458], ["Zr", 0.7183, 0.6794, 0.8096], ["O", 0.2929, 0.7817, 0.9027], ["O", 0.5109, 0.9348, 0.5041], ["O", 0.6147, 0.918, 0.6991], ["Zr", 0.1584, 0.1999, 0.7059], ["Zr", 0.9236, 0.3038, 0.907], ["Nb", 0.7154, 0.79, 0.6856], ["Zr", 0.456, 0.8229, 0.8855], ["O", 0.883, 0.0693, 0.7807], ["N", 0.5651, 0.4036, 0.6947], ["O", 0.7674, 0.0374, 0.6037], ["O", 0.6338, 0.1214, 0.4771], ["O", 0.2186, 0.5288, 0.8154], ["N", 0.1316, 0.6268, 0.4833], ["Zr", 0.9571, 0.0133, 0.8435], ["Zr", 0.4105, 0.3293, 0.6649], ["O", 0.2379, 0.775, 0.7765], ["O", 0.613, 0.188, 0.8263], ["O", 0.7434, 0.279, 0.8897], ["N", 0.6306, 0.6508, 0.4917], ["O", 0.7964, 0.7867, 0.6234], ["O", 0.7481, 0.5415, 0.853], ["Zr", 0.6939, 0.0619, 0.7896], ["O", 0.8529, 0.861, 0.982], ["O", 0.0176, 0.4174, 0.6096], ["O", 0.7456, 0.5014, 0.5719], ["O", 0.4522, 0.7313, 0.7323], ["Zr", 0.2199, 0.441, 0.7543], ["N", 0.5106, 0.7137, 0.8312], ["Zr", 0.7644, 0.9026, 0.9111], ["O", 0.9423, 0.8997, 0.8966], ["Zr", 0.2743, 0.7954, 0.7082], ["O", 0.8713, 0.8726, 0.6957], ["O", 0.5349, 0.2414, 0.9524], ["O", 0.9656, 0.1324, 0.699], ["Zr", 0.9941, 0.9654, 0.735], ["O", 0.0052, 0.443, 0.8827], ["O", 0.3841, 0.5206, 0.7518], ["Zr", 0.1149, 0.5439, 0.6411], ["Zr", 0.4365, 0.7116, 0.6273], ["O", 0.3812, 0.9219, 0.8278], ["O", 0.4406, 0.1904, 0.8801], ["O", 0.2661, 0.1232, 0.8251], ["Zr", 0.4859, 0.854, 0.7802], ["O", 0.1043, 0.8566, 0.6909], ["N", 0.7578, 0.3457, 0.5051], ["O", 0.3596, 0.5279, 0.883], ["O", 0.5175, 0.0689, 0.7626], ["Nb", 0.3862, 0.4744, 0.5757], ["Zr", 0.6584, 0.6079, 0.9107], ["Zr", 0.4879, 0.7586, 0.5194], ["O", 0.1358, 0.1238, 0.4702], ["N", 0.4949, 0.4531, 0.5212], ["Nb", 0.6672, 0.4897, 0.5196], ["O", 0.759, 0.5659, 0.9579], ["Zr", 0.0907, 0.0242, 0.5482], ["Zr", 0.4188, 0.1971, 0.8075], ["N", 0.7295, 0.6694, 0.7308], ["O", 0.1987, 0.9972, 0.9442], ["O", 0.3792, 0.3786, 0.9787], ["N", 0.9808, 0.2006, 0.5668]]}, "definitions": "The barrier for holes is the channel's valence edge less the insulator's, and that for electrons is the insulator's conduction edge less the channel's. By our own rule, the glass's valence edge passes over one filled level for every 20 anions, which in oxides usually puts it 0.2 to 0.7 eV under the highest, and with nitrogen can put it further. Its conduction edge passes over up to as many empty levels that are spread over fewer than ten atoms.", "run_times": ["r²SCAN and HSE06 on the channel's crystal in our DFT code (8 atoms): 40 s on 16 vCPUs (AMD EPYC).", "melt, quench and vibrations of the glass with PET-MAD, 6 runs (106 atoms): 1,723 to 1,831 s each on 4 vCPUs (Intel Xeon).", "r²SCAN relaxation of the glass in our DFT code, 6 runs (106 atoms): 242 to 762 s each on 16 vCPUs (AMD EPYC, Intel Xeon).", "levels of the glass in our DFT code, once with HSE06 and twice with dielectric-dependent PBE0, 6 runs (106 atoms): 214 to 506 s each on 16 vCPUs (AMD EPYC, Intel Xeon).", "melt and quench of the insulator on the channel with PET-MAD, 10 runs (220 atoms): 772 to 1,975 s each on 16 vCPUs (AMD EPYC, Intel Xeon).", "r²SCAN relaxation of the stack in our DFT code, 10 runs (220 atoms): 155 to 666 s each on 16 vCPUs (AMD EPYC, Intel Xeon)."]}